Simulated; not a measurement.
{"property": "formation energy and charge levels of a defect in a 2D semiconductor or insulator", "host": "monolayer h-BN (honeycomb)", "formula": "BN", "defect": "I on a site of N", "symbol": "I_N", "series": ["Atoms on a site of N, in monolayer h-BN, with what is put in changing", "Monolayers with I on the site of an anion, with the host changing"], "method": "Plane-wave PAW DFT in our DFT code, on a free-standing monolayer that repeats only in its plane, with no symmetry and no vibrations. r²SCAN+rVV10 made 79 rough relaxations in a cell of 50 sites at one k-point, from different sites, remade bonds, random moves and net spins, and from the lowest neutral shapes among 120 relaxations in the learned potential PET-MAD and in another. r²SCAN+rVV10 relaxed the lowest few at each charge in the main cell of 162 sites at Γ, and HSE06, which has no dispersion here, relaxed the lowest few of those, and each charge's shape at the next. r²SCAN+rVV10 also tried HSE06's lowest. rev-vdW-DF2 relaxed only r²SCAN+rVV10's lowest, or failing that HSE06's. Each of these three functionals has its own lattice, which is held. Forces were brought under 0.025 eV/Å. The charges from −2 to +2 were tried. The screened hybrid is a single point on HSE06's structure. It is r²SCAN with a share of exact exchange that follows the sheet's calculated screening, from 18% at short range to 100% at long range. Spin–orbit coupling is only in the values that name it, which are single points with any moment along the normal. Each listed charge's lowest state in the main cell was tested by our DFT code's search for lower electronic states. A charged cell is corrected to a lone defect by our own form of the dielectric-slab correction (after Komsa and others, Phys. Rev. X 4, 031044), with r²SCAN+rVV10's static polarisabilities and the far atoms' potentials. The large cell has 288 sites.", "lab_check_and_known_error": "This kind missed its lab check for levels, sites and ionisation energies, and passed it for the type of doping. The levels were measured by tunnelling in Mo and W dichalcogenides on substrates, while these sheets are free, and are themselves uncertain by 0.1 to 0.35 eV. With spin–orbit shifts added, HSE06's one-electron levels missed 21 measured depths by 0.30 eV on average (14% of the gap, against a mark of 10%), mostly by being shallower, and ordered 87% of clearly different pairs rightly. Its charge transition levels missed 12 by 0.29 eV (15%), the screened hybrid's by 0.27 (14%), and both ordered only 55% rightly. HSE06 had the measured type of doping in 24 of 26 cases, and the site, shape or spin in 10 of 14, some of them measured on thicker crystals, and two hosts' ionisation energies missed by 3% on average. Before doubtful measurements were set aside those were 25 of 29, 10 of 15 and, for three hosts, 6%. No formation energy was checked against a measurement. In r²SCAN+rVV10, and mostly in Mo and W dichalcogenides, a cell about twice as large moved formation energies and levels by 0.02 eV on average (under 1% of the mean energy or gap), though a shallow carrier's can move by 0.2. In that functional VASP repeated 49 formation energies to 0.02 eV on average (0.7% of their mean size), and 99 levels to under 0.01 eV (0.3% of the gap). In 59 cases from across this kind, a search with three times the starts found an HSE06 state that was over 0.1 eV lower (4% of a typical gap) at 10 of 195 charges, by up to 0.85 eV, though at none in a Mo or W dichalcogenide.", "definitions": "A defect counts as named while its guests stay near their sites and no other atom leaves its own by most of a bond. Other defects of the same atoms, such as swaps, weren't searched in full. Charge transition levels are thermodynamic, between the lowest shapes and spins found at each charge, and include the weakly screened energy of charging a sheet in vacuum. Of the band gaps, only the screened hybrid's and G₀W₀'s have that energy too, so a level just beyond another method's edge (a negative depth) can be inside a free sheet's gap. The screened hybrid's depths can be a few tenths of an eV too large, as its gap is mostly wider than G₀W₀'s and lacks spin–orbit coupling. A substrate or a dielectric would narrow the gap, and make donors and acceptors shallower. A carrier spreads over the cell if its mean weight on the outer half of the atoms is over 60% of that on all. A charge that is only such a carrier isn't counted, and a method that doesn't hold a charge has no value for its levels. A defect that is positive at mid-gap acts as a donor, and one that is negative as an acceptor, while a neutral one may still be a deep trap. There two charges are given where a level lies within 0.1 eV, and a neutral defect's spread carrier counts as given up. The screening length is 2π times the in-plane polarisability. One-electron levels are Kohn–Sham eigenvalues above that method's valence band, aligned by the far atoms with no charge correction. They're among the ten bands on either side of the last filled one, less those that spread over the cell. Without spin or spin–orbit coupling each holds two electrons. HSE06's solid reservoirs have r²SCAN+rVV10's cells, which are scaled to its own minimum unless they hold layers, chains or molecules. In a limit that is rich in one of the host's elements, the monolayer sets the other's, and no further compound is considered. A method in which the monolayer is unstable against its elements has no such limits. Heights count from the bent sheet, and nearest atoms are in Å from the defect's middle, with z along the normal. Moments are Hirshfeld's. A small v is a vacancy.", "notes": ["The bottom of this sheet's conduction band is a weakly bound state near the vacuum level, so depths from it are less sure.", "I_N(+2) bends or strains the whole cell, so its energy depends on the cell's size.", "At the charge -2 an atom drifted away from the sheet in at least one method, so the levels and the stable charges leave it out."], "host_values": {"lattice_constants_Å": {"HSE06": [2.495], "r²SCAN+rVV10": [2.499], "rev-vdW-DF2": [2.509]}, "bonds_in_HSE06_Å": {"B–N": [1.44]}, "band_gap_eV": {"HSE06": 5.67, "screened hybrid": 7.72, "r²SCAN+rVV10": 5.21, "rev-vdW-DF2": 4.36, "r²SCAN+rVV10 with spin–orbit coupling": 5.21, "G₀W₀ from r²SCAN, on HSE06's structure": 7.34}, "valence_band_from_the_vacuum_eV": {"HSE06": -6.57, "screened hybrid": -7.85, "r²SCAN+rVV10": -6.04, "rev-vdW-DF2": -5.97, "r²SCAN+rVV10 with spin–orbit coupling": -6.04}, "static_screening_length_in_r²SCAN+rVV10_Å": 8.6, "formation_energy_eV_per_formula_unit": {"HSE06": -2.67, "r²SCAN+rVV10": -2.69, "rev-vdW-DF2": -2.55}}, "formation_energy_when_neutral_eV": {"from solid I (Cmce) and N₂ gas": {"HSE06": 5.96, "r²SCAN+rVV10": 6.09, "rev-vdW-DF2": 5.88, "r²SCAN+rVV10 in the large cell": 6.07}, "on the two limits": "They are lower bounds, since a guest's own compounds with the host's elements may form first, which can raise them by several eV.", "B-rich, with I from solid I (Cmce)": {"HSE06": 3.29, "r²SCAN+rVV10": 3.4, "rev-vdW-DF2": 3.33}, "N-rich, with I from solid I (Cmce)": {"HSE06": 5.96, "r²SCAN+rVV10": 6.09, "rev-vdW-DF2": 5.88}}, "charge_with_the_Fermi_level_at_mid_gap": {"HSE06": "0", "screened hybrid": "0", "r²SCAN+rVV10": "0", "rev-vdW-DF2": "0"}, "charges_stable_within_the_gap": {"HSE06": [1, 0, -1], "screened hybrid": [2, 1, 0, -1]}, "charge_transition_levels": [{"transition": "(+2/+1)", "from_the_vacuum_eV": {"HSE06": -7.11, "screened hybrid": -7.27, "r²SCAN+rVV10": -7.14, "rev-vdW-DF2": -7.2, "r²SCAN+rVV10 with spin–orbit coupling": -7.15, "r²SCAN+rVV10 in the large cell": -7.14}, "above_the_valence_band_eV": {"HSE06": -0.55, "screened hybrid": 0.57, "r²SCAN+rVV10": -1.1, "rev-vdW-DF2": -1.22, "r²SCAN+rVV10 with spin–orbit coupling": -1.11, "r²SCAN+rVV10 in the large cell": -1.1}, "below_the_conduction_band_eV": {"HSE06": 6.21, "screened hybrid": 7.15, "r²SCAN+rVV10": 6.31, "rev-vdW-DF2": 5.59, "r²SCAN+rVV10 with spin–orbit coupling": 6.31, "r²SCAN+rVV10 in the large cell": 6.3}}, {"transition": "(+1/0)", "from_the_vacuum_eV": {"HSE06": -6.35, "screened hybrid": -6.33, "r²SCAN+rVV10": -6.18, "rev-vdW-DF2": -6.38, "r²SCAN+rVV10 with spin–orbit coupling": -6.18, "r²SCAN+rVV10 in the large cell": -6.2}, "above_the_valence_band_eV": {"HSE06": 0.22, "screened hybrid": 1.52, "r²SCAN+rVV10": -0.14, "rev-vdW-DF2": -0.41, "r²SCAN+rVV10 with spin–orbit coupling": -0.14, "r²SCAN+rVV10 in the large cell": -0.16}, "below_the_conduction_band_eV": {"HSE06": 5.45, "screened hybrid": 6.2, "r²SCAN+rVV10": 5.35, "rev-vdW-DF2": 4.77, "r²SCAN+rVV10 with spin–orbit coupling": 5.34, "r²SCAN+rVV10 in the large cell": 5.36}}, {"transition": "(0/-1)", "from_the_vacuum_eV": {"HSE06": -1.34, "screened hybrid": -1.35, "r²SCAN+rVV10": -1.43, "rev-vdW-DF2": -1.67, "r²SCAN+rVV10 with spin–orbit coupling": -1.43, "r²SCAN+rVV10 in the large cell": -1.46}, "above_the_valence_band_eV": {"HSE06": 5.23, "screened hybrid": 6.5, "r²SCAN+rVV10": 4.61, "rev-vdW-DF2": 4.3, "r²SCAN+rVV10 with spin–orbit coupling": 4.61, "r²SCAN+rVV10 in the large cell": 4.58}, "below_the_conduction_band_eV": {"HSE06": 0.44, "screened hybrid": 1.22, "r²SCAN+rVV10": 0.6, "rev-vdW-DF2": 0.06, "r²SCAN+rVV10 with spin–orbit coupling": 0.6, "r²SCAN+rVV10 in the large cell": 0.62}}], "agreement_of_the_methods": "HSE06, r²SCAN+rVV10 and rev-vdW-DF2 agree on the sign of the formation energy from the elements, and span 0.21 eV, or 3% of the largest. HSE06, screened hybrid, r²SCAN+rVV10 and rev-vdW-DF2 agree on its charge at mid-gap. From the vacuum, the 4 functionals' (+2/+1) levels span 0.16 eV, or 3% of HSE06's gap. From the vacuum, the 4 functionals' (+1/0) levels span 0.20 eV, or 4% of HSE06's gap. From the vacuum, the 4 functionals' (0/-1) levels span 0.33 eV, or 6% of HSE06's gap.", "states": [{"charge": 2, "method": "HSE06", "net_spin_μB": 0, "structure": "One I lies 1.76 Å along the normal from a site of N, with 3 B at 2.35 Å. The sheet bends by 0.9 Å across the cell.", "Bader_charges_e": ["I -0.16"], "one_electron_levels_in_the_gap_eV": {"HSE06": ["2.60: empty, 66% on B, 20% on N, 14% on I", "3.16 (×2): empty, 56% on B, 32% on I, 12% on N", "4.31: empty, 57% on B, 22% on I, 21% on N", "4.49 (×2): empty, 68% on B, 25% on N, 6% on I", "5.31: empty, 52% on B, 40% on N, 9% on I", "5.46 (×3): empty, 73% on B, 26% on N"], "r²SCAN+rVV10 with spin–orbit coupling": ["1.86 (×2): empty", "2.38 (×2): empty", "2.48 (×2): empty", "3.65 (×2): empty", "3.78 (×4): empty", "4.70 (×6): empty", "4.75 (×2): empty"]}, "charge_correction_eV": 3.67, "nearest_atoms": ["I 0.00 0.00 -2.58", "B 0.00 -1.77 -1.03", "B -1.53 0.88 -1.03", "B 1.53 0.88 -1.03", "N -2.55 0.00 -0.75", "N -1.27 2.21 -0.76", "N 1.28 -2.21 -0.76", "N 2.55 0.00 -0.76", "N 1.27 2.21 -0.76", "N -1.28 -2.21 -0.75"]}, {"charge": 1, "method": "HSE06", "net_spin_μB": 1, "structure": "One I lies 2.21 Å along the normal and 0.13 Å sideways from a site of N, with 1 B at 2.28 Å. From it, that site's other neighbours are 2 B at 2.80 Å. The sheet bends by 0.5 Å across the cell.", "largest_moments_μB": ["I 0.25", "B 0.24", "B 0.24"], "Bader_charges_e": ["I -0.25"], "one_electron_levels_in_the_gap_eV": {"HSE06": ["0.10: up, filled, 48% on B, 27% on I, 25% on N", "4.26: up, empty, 76% on B, 14% on N, 9% on I", "4.35: up, empty, 72% on B, 16% on N, 13% on I", "5.03: up, empty, 67% on B, 20% on N, 14% on I", "5.22: up, empty, 56% on B, 26% on I, 19% on N", "5.47: up, empty, 74% on B, 23% on N", "2.08: down, empty, 62% on B, 24% on I, 14% on N", "4.49: down, empty, 71% on B, 15% on N, 14% on I", "5.06: down, empty, 69% on B, 17% on N, 14% on I", "5.27 (×2): down, empty, 62% on B, 20% on N, 18% on I"], "r²SCAN+rVV10 with spin–orbit coupling": ["0.00: filled", "1.56: empty", "3.35: empty", "3.64: empty", "3.74: empty", "4.29: empty", "4.34: empty", "4.47: empty", "4.52: empty", "4.57: empty", "4.72: empty", "4.99: empty", "5.08 (×2): empty", "5.11: empty", "5.15 (×2): empty", "5.19: empty"]}, "charge_correction_eV": 0.89, "nearest_atoms": ["I 0.06 0.03 -2.58", "B -0.10 -1.55 -0.27", "B -1.39 0.69 -0.27", "B 1.37 0.79 -0.88", "N -1.27 2.09 -0.23", "N 1.18 -2.14 -0.23", "N -1.33 -2.19 -0.17", "N -2.56 -0.05 -0.17", "N 2.47 -0.02 -0.52", "N 1.22 2.15 -0.53", "B 2.45 -1.45 -0.34", "B -0.03 2.85 -0.34", "B -2.59 -1.49 -0.13"]}, {"charge": 0, "method": "HSE06", "net_spin_μB": 0, "structure": "One I lies 2.60 Å from the sheet's middle plane, leaning from its nearest atom, with 1 B at 2.23 Å. A site of N is empty, and around it B–B is 2.10 and 2.77 (×2) Å, against 2.50 Å in the perfect sheet. The sheet bends by 0.5 Å across the cell.", "Bader_charges_e": ["I -0.39"], "one_electron_levels_in_the_gap_eV": {"HSE06": ["0.18: filled, 54% on I, 30% on B, 16% on N", "5.01: empty, 74% on B, 18% on N, 8% on I", "5.53: empty, 73% on B, 18% on N, 9% on I"], "r²SCAN+rVV10 with spin–orbit coupling": ["0.25 (×2): filled", "4.25 (×2): empty", "4.77 (×2): empty"]}, "nearest_atoms": ["I 0.25 0.14 -2.92", "B -0.37 -1.43 -0.04", "B -1.42 0.39 -0.04", "B 1.17 0.68 -0.97", "N -1.42 1.88 -0.09", "N 0.92 -2.16 -0.09", "N -2.74 -0.18 0.01", "N -1.53 -2.28 0.01", "N 2.27 -0.12 -0.51", "N 1.04 2.03 -0.51", "B 2.21 -1.53 -0.26", "B -0.22 2.68 -0.26", "B -2.79 -1.61 0.02"]}, {"charge": -1, "method": "HSE06", "net_spin_μB": 1, "structure": "One I lies 2.86 Å from the sheet's middle plane, leaning from its nearest atom, with 1 B at 2.36 Å. A site of N is empty, and around it B–B is 1.96 and 2.55 (×2) Å, against 2.50 Å in the perfect sheet. The sheet bends by 0.5 Å across the cell.", "largest_moments_μB": ["B 0.21", "B 0.21", "B 0.17", "I 0.12"], "Bader_charges_e": ["I -0.54"], "one_electron_levels_in_the_gap_eV": {"HSE06": ["0.38: up, filled, 83% on N, 13% on B", "0.55: up, filled, 44% on N, 29% on I, 28% on B", "1.11: up, filled, 83% on I, 10% on N, 6% on B", "1.17: up, filled, 87% on I, 9% on N, 5% on B", "4.03: up, filled, 69% on B, 18% on N, 14% on I", "0.41: down, filled, 83% on N, 14% on B", "0.71: down, filled, 39% on N, 32% on I, 29% on B", "1.17: down, filled, 85% on I, 8% on N, 7% on B", "1.21: down, filled, 87% on I, 8% on N, 5% on B", "5.49: down, empty, 71% on B, 20% on N, 9% on I"], "r²SCAN+rVV10 with spin–orbit coupling": ["0.36 (×2): filled", "0.45: filled", "0.49: filled", "0.97 (×2): filled", "1.33: filled", "1.37: filled", "3.66: filled", "4.80: empty"]}, "charge_correction_eV": 1.02, "nearest_atoms": ["I 0.42 0.24 -3.12", "B -0.54 -1.44 0.08", "B -1.52 0.26 0.08", "B 0.86 0.50 -0.82", "N -1.58 1.78 0.11", "N 0.75 -2.26 0.12", "N -2.88 -0.28 -0.11", "N -1.68 -2.36 -0.11", "N 2.06 -0.23 -0.40", "N 0.83 1.90 -0.40", "B 2.03 -1.62 -0.08", "B -0.39 2.57 -0.09", "B -2.94 -1.70 -0.17"]}], "run_times": ["r²SCAN+rVV10 single point in our DFT code (50 atoms): 9 s on 4 vCPUs (AMD EPYC).", "r²SCAN+rVV10 rough relaxations of the search, up to eight in turn, in our DFT code, 17 runs (50 atoms): 73 to 2,104 s each on 4 vCPUs (AMD EPYC, Intel Xeon).", "relaxations with a learned potential, and not DFT (50 atoms): 15 s on one shared H100.", "relaxations with the learned potential PET-MAD, and not DFT (50 atoms): 150 s on 16 vCPUs (AMD EPYC).", "r²SCAN+rVV10 single point in our DFT code, 6 runs (162 atoms): 28 to 97 s each on 16 vCPUs (AMD EPYC).", "r²SCAN+rVV10 relaxation in our DFT code, 6 runs (162 atoms): 88 to 595 s each on 16 vCPUs (AMD EPYC).", "HSE06 single point in our DFT code (162 atoms): 16 s on one H200.", "HSE06 relaxation in our DFT code, 12 runs (162 atoms): 13 to 54 s each on one H200.", "HSE06 search for a lower electronic state in our DFT code, 4 runs (162 atoms): 28 to 32 s each on one H200.", "r²SCAN+rVV10 search for a lower electronic state in our DFT code, 5 runs (162 atoms): 100 to 189 s each on 16 vCPUs (AMD EPYC).", "screened hybrid single point in our DFT code (162 atoms): 33 s on one H200.", "screened hybrid single point with a search for a lower electronic state in our DFT code, 4 runs (162 atoms): 35 to 79 s each on one H200.", "rev-vdW-DF2 single point in our DFT code (162 atoms): 27 s on 16 vCPUs (AMD EPYC).", "rev-vdW-DF2 relaxation with a search for a lower electronic state in our DFT code, 4 runs (162 atoms): 95 to 232 s each on 16 vCPUs (AMD EPYC).", "r²SCAN+rVV10 spin–orbit single point in our DFT code (162 atoms): 14 s on one H200.", "r²SCAN+rVV10 spin–orbit single point with a search for a lower electronic state in our DFT code, 4 runs (162 atoms): 10 to 28 s each on one H200.", "r²SCAN+rVV10 single point in our DFT code (288 atoms): 11 s on one H200.", "r²SCAN+rVV10 relaxation in our DFT code, 4 runs (288 atoms): 13 to 28 s each on one H200."]}